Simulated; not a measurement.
{"formula": "VP3O9", "space_group": "Cc", "property": "vacancy", "of": {"defect": "O vacancy", "charge": 0}, "method": {"name": "r²SCAN+U (U = 1 eV on V) supercell, relaxed in a fixed cell", "program": "dft", "known_error": ""}, "notes": ["Only the neutral defect was calculated, though in a crystal with a gap a charged one may cost less.", "An element's sites are numbered in the order in which the structure lists them.", "The remaining notes are on the crystal's structure and ground state.", "In our tests on oxides, the gap in r²SCAN with a U missed measured ones by 0.5 eV on average, and was about as often too wide as too narrow.", "r²SCAN+U can choose the wrong magnetic order, or give one to a crystal that really has none."], "caution": "The crystal's structure or ground state is in some doubt; see the notes after the results.", "structure": {"cell": {"a": 13.242, "b": 19.169, "c": 9.473, "beta": 127.19}, "sites": [["V", "4a", 0, 0.0796, 0], ["V", "4a", 0.0034, 0.4116, 0.0035], ["V", "4a", 0.4812, 0.2553, 0.9666], ["P", "4a", 0.1287, 0.1958, 0.303], ["P", "4a", 0.1294, 0.1365, 0.8091], ["P", "4a", 0.146, 0.4728, 0.8382], ["P", "4a", 0.2253, 0.3552, 0.7098], ["P", "4a", 0.2529, 0.3135, 0.2546], ["P", "4a", 0.2653, 0.0197, 0.7743], ["P", "4a", 0.348, 0.1369, 0.6541], ["P", "4a", 0.3522, 0.1978, 0.1529], ["P", "4a", 0.3651, 0.4691, 0.6807], ["O", "4a", 0.0179, 0.214, 0.2987], ["O", "4a", 0.0283, 0.1094, 0.818], ["O", "4a", 0.0476, 0.4644, 0.8666], ["O", "4a", 0.0914, 0.1703, 0.6419], ["O", "4a", 0.0987, 0.163, 0.1381], ["O", "4a", 0.1295, 0.4695, 0.2211], ["O", "4a", 0.1288, 0.3086, 0.5641], ["O", "4a", 0.1343, 0.3374, 0.083], ["O", "4a", 0.1534, 0.0183, 0.1232], ["O", "4a", 0.1548, 0.4007, 0.7652], ["O", "4a", 0.22, 0.2609, 0.3525], ["O", "4a", 0.2177, 0.1445, 0.4625], ["O", "4a", 0.2171, 0.1897, 0.9669], ["O", "4a", 0.2282, 0.076, 0.8579], ["O", "4a", 0.2639, 0.4083, 0.6202], ["O", "4a", 0.2824, 0.4761, 0.0251], ["O", "4a", 0.3285, 0.0616, 0.7017], ["O", "4a", 0.3343, 0.2702, 0.2151], ["O", "4a", 0.3403, 0.3667, 0.3878], ["O", "4a", 0.34, 0.324, 0.873], ["O", "4a", 0.3565, 0.1887, 0.7781], ["O", "4a", 0.3678, 0.0209, 0.4307], ["O", "4a", 0.374, 0.1422, 0.278], ["O", "4a", 0.3978, 0.499, 0.8497], ["O", "4a", 0.4524, 0.2095, 0.1293], ["O", "4a", 0.4557, 0.1355, 0.6435], ["O", "4a", 0.4736, 0.4459, 0.6845]], "relaxed_in": "r²SCAN+U (U = 1 eV on V)", "starting_structure": "a measured one from the Crystallography Open Database"}, "values": {"formation_energy_with_its_atom_put_in_its_element_eV": null, "element_as": null, "change_of_net_moment_muB": null}, "ground_state": {"method": "r²SCAN+U", "program": "dft", "energy_above_hull_meV_per_atom": 0, "magnetic_order": "ferromagnetic", "kind_of_order_is_decided_in_this_method": false}, "notes_on_the_results": {"notes": ["Its energy isn't settled. Of the 30 atoms over 5.0 Å away, it moves 2 by more than the 0.5 Å that is allowed. The largest such move is O's 0.71 Å, so the supercell may be too small for it, or the crystal unstable. In a supercell of 78 atoms that repeats every 9.5 Å, the calculation gave 4.06 eV for the vacancy on O14, against O₂'s fitted energy. A lone vacancy's energy in this crystal may be very different, so nothing here counts as a value. A learned potential (PET-OMat) gave DFT its first guess.", "The remaining notes are on the crystal's structure and ground state.", "The magnetic order is undecided, since the lowest states are too close to rank with confidence."]}, "run_times": {"this_property": ["The learned potential PET-OMat, relaxations of a supercell with a vacancy (77 atoms, 27 defect positions): 5.8 min on 16 vCPUs (Intel Xeon).", "r²SCAN+U relaxation in a fixed cell, 81 runs (6 k-points, spin-polarised): from 46 s (77 atoms, 6 steps) to 5.3 min (77 atoms, 17 steps) on 16 vCPUs, summing to 3.0 h.", "r²SCAN+U single point, 7 runs (spin-polarised): from 39 s (77 atoms, 16 k-points) to 4.6 min (78 atoms, 16 k-points) on 16 vCPUs, summing to 12 min.", "Together these used 53 vCPU-hours.", "Its runs, timed or not, include those on the perfect crystal, but not any shared ones behind its element's energy."]}}